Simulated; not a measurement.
{"film": "Mo", "face": "Mo(111)", "precursor": "Mo(CH2CHCH2)Cp(CO)2", "co_reactants": ["HCOOH"], "abbreviations": {"CpH": "cyclopentadiene, C5H6", "Cp": "cyclopentadienyl, C5H5"}, "about": "A calculated cycle of thermal atomic layer deposition (ALD), in growth on one face of the film itself, so it says nothing of nucleation on another material. Its values are calculated, and use a measurement only where they say so. The precursor and the process may never have been tried, and volatility wasn't calculated. * marks an adsorbed species, (g) a gas and (s) a solid. Formulas show which atoms are joined, and no multiple bonds.", "caveat": "In rev-vdW-DF2's tests of this slab with Cl, CO and an adatom, a finer k-mesh than the energies' moved an energy of adsorption by up to 0.03 eV (1.5%), a wider cell (where the site was the same) by 0.010 eV (0.6%), and more held layers by 0.06 eV (3.7%), where the percentages are of those energies' mean size.", "series": ["Thermal ALD on Mo(111) with HCOOH, in which the metal's precursor changes", "Thermal ALD on Mo(111) from Mo(CH2CHCH2)Cp(CO)2, in which the co-reactant changes", "Thermal ALD from Mo(CH2CHCH2)Cp(CO)2 and HCOOH, in which the film or its face changes"], "conditions": "Mo(CH2CHCH2)Cp(CO)2 at 10 Pa for 2 s, then HCOOH at 100 Pa for 10 s, each followed by 5 s in vacuum.", "method": {"slab": "The slab was cut from the crystal at rev-vdW-DF2's lattice (a = 3.149 Å), and is 9.7 Å thick, with its lowest 50% of atoms held. In rev-vdW-DF2 its surface energy is 8% above that of the lowest face that was tried, (110).", "dft": "Plane-wave PAW DFT in our DFT code. Each adsorbed fragment and each step was calculated alone on a slab about 11 to 14 Å wide. Learned potentials proposed poses and paths, and rev-vdW-DF2 gave the structures and the adsorbates' harmonic vibrations. r²SCAN+rVV10, optB88-vdW and RPBE are single points on those. optB88-vdW is close kin to rev-vdW-DF2, so their agreement shows little. RPBE has no dispersion, and can leave a molecule unbound on those structures, which acts as a false barrier to its landing, so its kinetics means little for bulky precursors.", "network": "The steps were listed by rule: the loss of each ligand, the scissions of small fragments, chosen transfers of H and of ligands, and the ways to volatile products. A step outside that list may be faster. A metal complex or silane that any of our cycles doses is taken only in the pose in which it lands, even where a step makes it on the face. Some have a form that is lower by 0.2 to about 2 eV, so such a step can be far too slow. A larger ligand breaks down only by the one or two routes that a rough search with the learned potential PET-MAD found easiest, and takes H in one order. That choice matters: for one Ru precursor, adding other cycles' carbon fragments cut the growth 7 to 600 times, and the precursor's own deposition thousands of times.", "rates": "Harmonic transition-state theory, on the adsorbates' own modes less a saddle's lowest, with those under 50 cm⁻¹ raised to that, and ideal gases with their full entropy. There's no tunnelling, and equivalent paths count once. Diffusion and a molecule's landing in its adsorbed state are assumed to have no barrier. An atom joins or leaves a solid, with no barrier, as a bare adatom. On a flat face a lone one usually lies well above the solid, so the last ligand may leave more easily at a real step or island. A metal atom can also do so with one of the face's O, as at a kink, and in a further run with one halogen. Either can give etching, which may or may not be real. Where DFT's layers of a compound film's own elements, or of Al or Zn, gather into islands, atoms also pass straight between those and the solids, which can speed etching as well as growth, though a step's values are a lone adatom's. Other atoms first have to leave theirs.", "simulation": "Our own mean-field rate equations, with 15 sites a nm² and nothing fitted to measurements, ran from the clean face for up to 100 cycles. Residues can go on building up for thousands, so even a growth that isn't marked as still changing may later fall, or stop. By-products never return, one with a metal, Si or B but no C or H leaves no faster than its vapour pressure in that functional allows (where it isn't also a reactant, and the calculated solids and 100 Pa of O2 can make it up; RPBE's is often many powers of ten above the others', and can give false etching), and the face keeps its structure. In a cycle, residues stay on top and block the face, and a solid that their chemical potentials favour is only noted. The precursor was also run by itself, on the steps that all its cycles on this face share, and once more with its metal's carbides, nitrides, oxides and phosphides free to grow and one atomic layer of the film within reach. Any carbon of its own can also become graphite, with no barrier, in a third such run, and in no other. In those three its own O, and its N except on a nitride, are crowded as its other fragments are. No other solid has a surface of its own, so the model can miss the growth of an oxide that ends a real window. The cycles ended sooner only where they repeated exactly, or were very slow to integrate. Any others are marked as still changing if their deposit varied by over 5% plus 0.005 atoms a nm² in the last 30, unless they swing. A swing's mean can depend on the time steps. Bare foreign adatoms that are under 1e-20 a site name no solid, unless the face also holds islands of them, or bare carbon chains.", "crowding": "A fragment's binding weakens as in DFT's layers of it, or of one with the same two or more atoms other than H, and steeply beyond the densest, which a small cell can make too sharp for a large ligand. Any other, and NH3, is raised by the layer's spreading pressure times its van der Waals footprint, and if it's volatile by at most its binding. Any attraction in DFT's layers is left out, unless single atoms gather into islands. A gas with a calculated vapour pressure counts as volatile above 1e-4 Pa, a sharp switch that can itself start or stop the growth. Only this cycle's own layers lend their curves, so another cycle on this face may crowd the same fragment differently. A molecule that may lie on top of the layer takes almost no room, so one that evaporates slowly can pile up past a layer. A metal complex's saddle is raised as its reactants are, and any other by the mean of its two sides. There are no hydrogen bonds between unlike species, so NH3 and H2O are hindered too much. In 5678 of our rev-vdW-DF2 calculations of a fragment or a saddle in a layer of another, made after this rule was chosen, the mean rise was 0.52 eV, and 0.80 eV by this rule, whose mean error was 0.50 eV (77% of the rises' mean size). 40% of those layers were of O, CO, Cl or F, and 75% on pure metals. A full layer can jam, since a step's products need their whole size in it, which can give a false lack of growth. Growth can be very sensitive to those sizes: making one residue 7% smaller cut one cycle's a hundredfold, and giving fragments that differ only in H their own sizes, in place of one, moved some onsets by over 200 K, in several functionals alike. The model also assumes that H crowds only H, that bare metal atoms crowd only each other, that a co-reactant's own O, N, halogen, Si, B, Al or Zn species crowd only each other (but for O beside a halide or oxide precursor), and that all the rest crowd each other. In DFT's layers those groups do crowd each other. The assumption stands in for a real layer's defects and for reactions on top of it, so the groups' amounts can add up to more than a real face holds. One further run has a single group. Where a layer was calculated in two cells, and its lone fragment binds more strongly in the wider one than in the narrower, that gain is left out, as is any smaller repulsion."}, "checks_against_measurements": ["This model missed our pass mark against published processes (70% of each outcome right, and temperatures within 50 K, better than guessing their median and 75% in order). So did an earlier version, whose cases guided its changes. It ran at its own doses, on flat faces, and is fitted to no case, but wasn't built blind to any. Growth counted, self-limited or not, at any temperature that the paper tried, unless one foreign solid stayed favoured. The figures are rev-vdW-DF2's. Its new cases are too few for a pass. Of 6 processes that grew the metal, it grew it in 3, but all of those are just old cases with one more dose. In 6 that grew an oxide or a nitride, it grew no metal, but nothing else either. For 7 precursors, its temperatures of decomposition were a mean 219 K from the published ones (42% of the absolute temperature; +162 K with its sign), or 120 K (23%; +40 K) if their carbon can become graphite, against 85 K for guessing their median. Many of the published ones are only upper bounds, and one is disputed. On the old cases, which are no test of the changes, it grew the metal in 19 of the 24 that did (RPBE in 4, and rev-vdW-DF2 in 2 if every adsorbate crowds every other), and wrongly in 3 of the 11 that didn't. It was off by 78 K (16%; +58 K) in 18 lowest reported temperatures of growth, against 47 K for guessing, and by 267 K (50%; +255 K) in 8 of decomposition, or 126 K (24%; +37 K) with graphite, against 86 K. Temperatures outside 50 to 650 °C count as those ends, and without graphite 9 of the 15 precursors didn't decompose below 650 °C. Most of the processes that grew the metal burn the ligands of Ru, Rh or Ir, and none confirms the model's growth from a chloride, or of a silicide or an aluminide.", "The model also missed our pass mark on published processes for Co, Cu, Ni, Pt, W and four nitrides, with no silicide or aluminide among them. They were listed beforehand, but the model was then changed after runs on closely related cycles, and a few weren't calculated. In rev-vdW-DF2 it grew the metal in 13 of 15 that did (7 if every adsorbate crowds every other, and 4 in RPBE), though two of those were only a Cu precursor's own decomposition. The count stayed at 13 until more of nitrogen's steps were added, which made it 14, but that came after these results had been seen, so the gain is no test. It grew the metal in just 2 of 12 more that had been set aside as poorer tests. It grew a conducting nitride in 2 of 10 that did, and only from 450 °C. Of 28 that gave an oxide, another nitride or nothing, it wrongly grew the conductor in 11 (4 with that crowding), and nothing in 14. With O₂ or O₃ as the only co-reactant, all 12 processes of Co, Cu, Ni and W really gave oxides, but it gave the metal in 7. It was off by a mean 122 K (23% of the absolute temperature; +89 K with its sign) in 11 lowest reported temperatures of growth, most of all on the nitrides, against 79 K for guessing their median. In 11 temperatures of decomposition, many only bounds and none on Cu or Ni, it was off by 264 K (51%; +264 K), or 135 K (26%; +84 K) with graphite, against 66 K. Those figures count as 650 °C the 2 that didn't grow below that, and the 7 that didn't decompose (1 with graphite).", "Against the tabulated enthalpies of 26 whole reactions of 12 precursors (halides, carbonyls and RuO₄), for each molecule of precursor, the mean absolute error was 1.57 eV (47% of the mean size) in rev-vdW-DF2, 1.59 (47%) in r²SCAN+rVV10, 1.94 (57%) in optB88-vdW and 1.76 (52%) in RPBE. Every one was too far uphill in every method, so the methods' spread doesn't show this error. VASP repeated three of them in all but RPBE, and was a further 0.05 to 0.36 eV uphill (2% to 13% of the error). In rev-vdW-DF2, 93 differences between them of over 0.3 eV (5.1 on average) were 15% off, and 95% had the right sign. So rev-vdW-DF2 missed our pass mark (0.5 eV and 15%). For 3 that burn two precursors' ligands, the mean absolute error was 5.53 eV (8.9% of the mean size) in rev-vdW-DF2, 4.46 (7.1%) in r²SCAN+rVV10, 5.67 (9.1%) in optB88-vdW and 4.88 (7.8%) in RPBE. So rev-vdW-DF2 missed our pass mark (the same).", "Against 15 barriers of small molecules on Ru, Rh, Ir and NiAl, derived from measurements (three are those of functionals that match molecular beams, one of them RPBE), the mean absolute error was 0.41 eV (46% of the mean size) in rev-vdW-DF2, 0.50 (55%) in r²SCAN+rVV10, 0.35 (39%) in optB88-vdW and 0.16 (18%) in RPBE. On average rev-vdW-DF2 put the 7 from the gas 0.56 eV (77%) too low, the 5 splittings on the surface 0.29 eV (31%) too low and the 3 recombinations 0.28 eV (22%) too high. In rev-vdW-DF2, 29 differences between them of over 0.2 eV (0.87 on average) were 58% off, and 86% had the right sign. So rev-vdW-DF2 missed our pass mark (0.2 eV and 25%, with differences under 50% off and 85% right in sign). RPBE met it. Trends between faces are barely tested. No measured case had a halogen, a precursor or a large ligand, or was on Mo or a silicide.", "Against 9 binding energies of H, O and small molecules on Ru, Rh and Ir, derived from measurements, the mean absolute error was 0.33 eV (29% of the mean size) in rev-vdW-DF2, 0.49 (43%) in r²SCAN+rVV10, 0.33 (29%) in optB88-vdW and 0.29 (25%) in RPBE. In rev-vdW-DF2, all of them were too strong. RPBE's error is mostly that of NH₃ and two alkanes, which it binds too weakly or not at all. In rev-vdW-DF2, 7 differences between them of over 0.2 eV (0.61 on average) were 25% off, and 100% had the right sign. So rev-vdW-DF2 missed our pass mark (0.2 eV and 25%, with differences under 50% off and 85% right in sign). Trends between faces are barely tested. No measured case had a halogen, a precursor or a large ligand, or was on Mo or a compound."], "this_network": {"fragments": 75, "steps": {"with a saddle": 116, "with an estimated top": 4, "dropped, since a fragment of theirs falls apart by itself": 1}, "layers": 14}, "how_steps_are_given": "Each functional's list is the reaction energy and the barrier (electronic, in eV), and log10 of the rate constant per second at 200, 300 and 400 °C. All are for the bare face, and count from reactants that lie apart, so crowding changes them. A rate is the constant times each reactant's coverage, and a landing's is for one site at its dose's pressure. The bonds and the prefactor are rev-vdW-DF2's, and the prefactor goes with the electronic barrier at 300 °C. The lists of fastest steps rank only scissions, chosen transfers and desorption, and not additions or most other reverse steps, which may be faster.", "cycle": {"simulation": "rev-vdW-DF2's at 300 °C", "outcome": "self-limited growth, with solid MoC favoured", "its last cycle's balance for each Mo atom, to two figures, without traces but with side reactions, which an endless supply of gas can make huge": "Mo(CH2CHCH2)Cp(CO)2(g) + 8.3e+06 HCOOH(g) → Mo(s) + 0.1 CH3CHCH2(g) + 8.3e+06 CO2(g) + 77000 CO(g) + 8.3e+06 H2(g) + 77000 H2O(g)", "route": "One closed route along that cycle's net flows, for one unit of Mo. Others run beside it, so its net reaction needn't be the balance.", "net": {"reaction": "Mo(CH2CHCH2)Cp(CO)2(g) + 8 HCOOH(g) → Mo(s) + 18 CO(g) + 13 H2(g)", "electronic energy, and free energy at 200, 300 and 400 °C with each gas at 1 bar, in eV": {"rev-vdW-DF2": [21.29, 3.18, 0.13, -2.93], "r²SCAN+rVV10": [23.14, 5.03, 1.98, -1.09], "optB88-vdW": [19.91, 1.79, -1.26, -4.32], "RPBE": [18.13, 0.02, -3.03, -6.1]}, "agreement": "The functionals disagree on the sign at 300 °C, where they differ by up to 5.01 eV, or 313% of its mean size.", "by_other_methods": {"about": "Enthalpy at 298 K, partly from measurement. The gases and the solid's free atoms are in each method, in Gaussians, with rev-vdW-DF2's vibrations. The atoms condense by their elements' measured enthalpies of sublimation (CRC Handbook, 2000), and a compound forms from its elements in rev-vdW-DF2. It has no spin–orbit coupling, whose lowering of a heavy atom would put deposition further downhill. No rate or simulation uses it. Against the tabulated enthalpies of 12 reductions of gaseous halides and oxides by H₂, the mean absolute error was 0.46 eV (20% of the mean size) in ωB97M-V, 0.55 (23%) in ωB97M(2) and 0.35 (15%) in CCSD(T). So ωB97M-V missed our pass mark (0.5 eV and 15%). On the 26 reactions by which the slabs' methods were checked, the mean absolute error was 0.72 eV (21% of the mean size) in ωB97M-V, 0.85 (25%) in ωB97M(2) and 0.32 (9.4%) in CCSD(T). On the 3 that burn ligands, the mean absolute error was 1.68 eV (2.7% of the mean size) in ωB97M-V, 1.68 (2.7%) in ωB97M(2) and 0.32 (2.1%) in CCSD(T) (on the 1 that gave a value). No scored case had Rh or Ir.", "enthalpy_at_25_°C_eV": {"CCSD(T)": 11.75, "ωB97M-V": 12.6, "ωB97M(2)": 12.78}}}, "doses": [{"dose": "Mo(CH2CHCH2)Cp(CO)2", "sum": "Mo(CH2CHCH2)Cp(CO)2(g) + 2 O* → Mo(s) + 4 CO(g) + 5 H2(g) + 3 C2*", "steps": [{"step": "Mo(CH2CHCH2)Cp(CO)2(g) → Mo(CH2CHCH2)Cp(CO)2*", "rev-vdW-DF2": [-4.98, 0.0, 3.7, 3.7, 3.6], "r²SCAN+rVV10": [-5.6, 0.0, 3.7, 3.7, 3.6], "optB88-vdW": [-4.72, 0.0, 3.7, 3.7, 3.6], "RPBE": [-2.25, 0.0, 3.7, 3.7, 3.6]}, {"step": "Mo(CH2CHCH2)Cp(CO)2* → Mo(CH2CHCH2)Cp(CO)* + CO*", "rev-vdW-DF2": [-0.41, 0.57, 7.1, 8.0, 8.7], "r²SCAN+rVV10": [-0.44, 0.56, 7.3, 8.2, 8.8], "optB88-vdW": [-0.29, 0.65, 6.3, 7.4, 8.1], "RPBE": [-0.18, 0.86, 4.0, 5.5, 6.5], "bonds_at_the_saddle": "Mo–C 3.14 Å", "log10_prefactor": 13.1}, {"step": "Mo(CH2CHCH2)Cp(CO)* → Mo(CH2CHCH2)(Cp)* + CO*", "rev-vdW-DF2": [-0.31, 0.02, 12.7, 12.7, 12.8], "r²SCAN+rVV10": [-0.31, 0.01, 12.8, 12.8, 12.8], "optB88-vdW": [-0.29, 0.01, 12.8, 12.8, 12.8], "RPBE": [-0.53, 0.0, 12.9, 12.9, 12.9], "bonds_at_the_saddle": "Mo–C 2.41 Å", "log10_prefactor": 12.9}, {"step": "Mo(CH2CHCH2)(Cp)* → Mo(Cp)* + CH2CHCH2*", "rev-vdW-DF2": [-0.43, 0.4, 9.5, 10.1, 10.6], "r²SCAN+rVV10": [-0.45, 0.39, 9.6, 10.2, 10.7], "optB88-vdW": [-0.54, 0.43, 9.2, 9.9, 10.4], "RPBE": [-0.85, 0.59, 7.5, 8.5, 9.2], "bonds_at_the_saddle": "Mo–C 2.95 Å", "log10_prefactor": 13.7}, {"step": "Mo(Cp)* → Mo(cyclo[CCHCHCHCH])* + H*", "rev-vdW-DF2": [0.25, 1.21, 1.3, 3.3, 4.7], "r²SCAN+rVV10": [0.19, 1.29, 0.4, 2.6, 4.1], "optB88-vdW": [0.32, 1.26, 0.8, 2.8, 4.3], "RPBE": [0.67, 1.32, 0.1, 2.3, 3.9], "bonds_at_the_saddle": "C–H 1.67 Å", "log10_prefactor": 14.0}, {"step": "Mo(cyclo[CCHCHCHCH])* → Mo* + cyclo[CCHCHCHCH]*", "rev-vdW-DF2": [0.21, 0.76, 4.9, 6.3, 7.2], "r²SCAN+rVV10": [0.27, 0.83, 4.1, 5.6, 6.7], "optB88-vdW": [0.18, 0.75, 5.0, 6.3, 7.3], "RPBE": [0.13, 0.78, 4.6, 6.0, 7.0], "bonds_at_the_saddle": "Mo–C 2.76 Å", "log10_prefactor": 12.9}, {"step": "cyclo[CCHCHCHCH]* → cyclo[CCCHCHCH]* + H*", "rev-vdW-DF2": [-0.74, 0.36, 10.8, 11.1, 11.4], "r²SCAN+rVV10": [-0.84, 0.35, 10.9, 11.2, 11.5], "optB88-vdW": [-0.61, 0.53, 8.9, 9.6, 10.1], "RPBE": [-0.52, 0.62, 8.0, 8.9, 9.5], "bonds_at_the_saddle": "C–H 1.45 Å", "log10_prefactor": 14.3}, {"step": "cyclo[CCCHCHCH]* → CHCHCHCC*", "rev-vdW-DF2": [-0.28, 0.9, 4.4, 6.0, 7.1], "r²SCAN+rVV10": [-0.32, 0.9, 4.4, 6.0, 7.1], "optB88-vdW": [-0.26, 0.94, 3.9, 5.6, 6.8], "RPBE": [-0.19, 0.99, 3.4, 5.2, 6.4], "bonds_at_the_saddle": "C–C 1.89 Å", "log10_prefactor": 13.9}, {"step": "CHCHCHCC* → CCHCHCC* + H*", "rev-vdW-DF2": [-0.03, 0.69, 7.7, 8.7, 9.4], "r²SCAN+rVV10": [-0.03, 0.73, 7.2, 8.3, 9.1], "optB88-vdW": [0.03, 0.77, 6.8, 8.0, 8.8], "RPBE": [0.04, 0.73, 7.3, 8.3, 9.1], "bonds_at_the_saddle": "C–H 1.63 Å", "log10_prefactor": 14.8}, {"step": "CCHCHCC* → CHCHCC* + C*", "rev-vdW-DF2": [0.14, 1.24, 0.5, 2.7, 4.3], "r²SCAN+rVV10": [0.02, 1.22, 0.7, 2.9, 4.4], "optB88-vdW": [0.16, 1.3, -0.1, 2.3, 3.9], "RPBE": [0.11, 1.26, 0.3, 2.6, 4.2], "bonds_at_the_saddle": "C–C 1.80 Å", "log10_prefactor": 13.7}, {"step": "CH2CHCH2* → CH2CCH2* + H*", "rev-vdW-DF2": [-0.09, 0.75, 6.2, 7.4, 8.2], "r²SCAN+rVV10": [-0.12, 0.8, 5.6, 6.9, 7.8], "optB88-vdW": [-0.06, 0.81, 5.6, 6.8, 7.7], "RPBE": [-0.01, 0.82, 5.5, 6.7, 7.6], "bonds_at_the_saddle": "C–H 1.71 Å", "log10_prefactor": 14.0}, {"step": "CHCHCC* → C2H2* + C2*", "rev-vdW-DF2": [-0.66, 0.55, 7.6, 8.5, 9.2], "r²SCAN+rVV10": [-0.75, 0.56, 7.5, 8.5, 9.2], "optB88-vdW": [-0.54, 0.57, 7.4, 8.4, 9.1], "RPBE": [-0.45, 0.58, 7.3, 8.3, 9.0], "bonds_at_the_saddle": "C–C 1.86 Å", "log10_prefactor": 13.4}, {"step": "CH2CCH2* → CH2CCH* + H*", "rev-vdW-DF2": [-0.79, 0.25, 11.6, 11.8, 11.9], "r²SCAN+rVV10": [-0.9, 0.22, 11.8, 12.0, 12.1], "optB88-vdW": [-0.63, 0.44, 9.5, 10.0, 10.4], "RPBE": [-0.56, 0.51, 8.8, 9.5, 10.0], "bonds_at_the_saddle": "C–H 1.46 Å", "log10_prefactor": 13.9}, {"step": "CH2CCH* → CH2CC* + H*", "rev-vdW-DF2": [-0.34, 0.53, 8.7, 9.5, 10.1], "r²SCAN+rVV10": [-0.4, 0.53, 8.6, 9.4, 10.1], "optB88-vdW": [-0.36, 0.55, 8.4, 9.3, 9.9], "RPBE": [-0.38, 0.53, 8.6, 9.5, 10.1], "bonds_at_the_saddle": "C–H 1.53 Å", "log10_prefactor": 14.1}, {"step": "CH2CC* → CHCC* + H*", "rev-vdW-DF2": [-0.01, 0.7, 6.9, 8.0, 8.8], "r²SCAN+rVV10": [-0.11, 0.71, 6.9, 8.0, 8.8], "optB88-vdW": [0.02, 0.78, 6.1, 7.4, 8.2], "RPBE": [0.06, 0.79, 5.9, 7.2, 8.1], "bonds_at_the_saddle": "C–H 1.50 Å", "log10_prefactor": 14.2}, {"step": "CHCC* → CCC* + H*", "rev-vdW-DF2": [0.58, 1.24, 0.6, 2.7, 4.2], "r²SCAN+rVV10": [0.55, 1.25, 0.6, 2.7, 4.2], "optB88-vdW": [0.56, 1.3, -0.1, 2.2, 3.7], "RPBE": [0.61, 1.38, -0.8, 1.5, 3.2], "bonds_at_the_saddle": "C–H 1.56 Å", "log10_prefactor": 13.6}, {"step": "CCC* → C2* + C*", "rev-vdW-DF2": [-1.1, 0.71, 5.5, 6.8, 7.7], "r²SCAN+rVV10": [-1.14, 0.76, 5.0, 6.4, 7.4], "optB88-vdW": [-1.02, 0.68, 5.9, 7.1, 8.0], "RPBE": [-1.04, 0.64, 6.3, 7.4, 8.2], "bonds_at_the_saddle": "C–C 1.97 Å", "log10_prefactor": 13.1}, {"step": "C2H2* → CHC* + H*", "rev-vdW-DF2": [-0.32, 0.51, 8.8, 9.6, 10.2], "r²SCAN+rVV10": [-0.39, 0.51, 8.8, 9.6, 10.1], "optB88-vdW": [-0.33, 0.54, 8.4, 9.3, 9.9], "RPBE": [-0.34, 0.52, 8.7, 9.5, 10.1], "bonds_at_the_saddle": "C–H 1.56 Å", "log10_prefactor": 14.1}, {"step": "CHC* → C2* + H*", "rev-vdW-DF2": [-0.3, 0.45, 9.4, 10.1, 10.6], "r²SCAN+rVV10": [-0.37, 0.44, 9.4, 10.1, 10.6], "optB88-vdW": [-0.32, 0.48, 9.1, 9.8, 10.3], "RPBE": [-0.32, 0.45, 9.3, 10.0, 10.5], "bonds_at_the_saddle": "C–H 1.50 Å", "log10_prefactor": 14.0}, {"step": "C* + O* → CO*", "times": "2", "rev-vdW-DF2": [0.9, 1.55, -2.9, -0.1, 1.9], "r²SCAN+rVV10": [0.99, 1.65, -4.0, -1.0, 1.2], "optB88-vdW": [0.9, 1.55, -3.0, -0.1, 1.9], "RPBE": [0.62, 1.44, -1.8, 0.8, 2.7], "bonds_at_the_saddle": "C–O 1.76 Å", "log10_prefactor": 13.5}, {"step": "CO* → CO(g)", "times": "4", "rev-vdW-DF2": [2.03, 2.03, -5.0, -1.3, 1.3], "r²SCAN+rVV10": [2.18, 2.18, -6.6, -2.6, 0.1], "optB88-vdW": [1.92, 1.92, -3.8, -0.3, 2.1], "RPBE": [1.42, 1.42, 1.5, 4.0, 5.8], "log10_prefactor": 16.6}, {"step": "2 H* → H2*", "times": "5", "rev-vdW-DF2": [0.9, 1.0, 2.9, 4.7, 6.0], "r²SCAN+rVV10": [1.05, 1.12, 1.6, 3.7, 5.1], "optB88-vdW": [0.91, 1.03, 2.6, 4.5, 5.8], "RPBE": [0.9, 1.0, 2.9, 4.7, 6.0], "bonds_at_the_saddle": "H–H 1.21 Å", "log10_prefactor": 13.5}, {"step": "H2* → H2(g)", "times": "5", "rev-vdW-DF2": [0.22, 0.22, 12.4, 12.7, 12.9], "r²SCAN+rVV10": [0.3, 0.3, 11.6, 12.0, 12.3], "optB88-vdW": [0.19, 0.19, 12.8, 13.0, 13.1], "RPBE": [0.03, 0.03, 13.0, 13.1, 13.1], "log10_prefactor": 14.7}, {"step": "Mo* → Mo(s)", "reaction_energy_eV": {"rev-vdW-DF2": -0.21, "r²SCAN+rVV10": -0.24, "optB88-vdW": -0.19, "RPBE": -0.17}}]}, {"dose": "HCOOH", "sum": "8 HCOOH(g) + 3 C2* → 14 CO(g) + 8 H2(g) + 2 O*", "steps": [{"step": "HCOOH(g) → HCOOH*", "times": "8", "rev-vdW-DF2": [-1.72, 0.0, 5.1, 5.0, 5.0], "r²SCAN+rVV10": [-1.97, 0.0, 5.1, 5.0, 5.0], "optB88-vdW": [-1.77, 0.0, 5.1, 5.0, 5.0], "RPBE": [-0.9, 0.0, 5.1, 5.0, 5.0]}, {"step": "HCOOH* → HCO* + OH*", "times": "8", "rev-vdW-DF2": [-0.77, 0.11, 12.4, 12.5, 12.6], "r²SCAN+rVV10": [-0.86, 0.14, 12.1, 12.3, 12.4], "optB88-vdW": [-0.74, 0.08, 12.7, 12.8, 12.9], "RPBE": [-0.73, 0.08, 12.7, 12.8, 12.9], "bonds_at_the_saddle": "C–O 1.86 Å", "log10_prefactor": 13.5}, {"step": "HCO* → CO* + H*", "times": "8", "rev-vdW-DF2": [-0.59, 0.1, 12.9, 12.9, 13.0], "r²SCAN+rVV10": [-0.62, 0.1, 12.9, 12.9, 13.0], "optB88-vdW": [-0.56, 0.15, 12.4, 12.5, 12.6], "RPBE": [-0.56, 0.12, 12.7, 12.8, 12.8], "bonds_at_the_saddle": "C–H 1.41 Å", "log10_prefactor": 13.8}, {"step": "OH* → H* + O*", "times": "8", "rev-vdW-DF2": [-0.62, 0.87, 5.6, 7.0, 7.9], "r²SCAN+rVV10": [-0.64, 0.98, 4.5, 6.0, 7.1], "optB88-vdW": [-0.6, 0.94, 4.9, 6.4, 7.4], "RPBE": [-0.4, 1.01, 4.2, 5.7, 6.9], "bonds_at_the_saddle": "O–H 1.35 Å", "log10_prefactor": 14.6}, {"step": "C2* + O* → CCO*", "times": "3", "rev-vdW-DF2": [1.1, 1.76, -5.7, -2.5, -0.2], "r²SCAN+rVV10": [1.18, 1.82, -6.4, -3.0, -0.7], "optB88-vdW": [1.12, 1.76, -5.7, -2.5, -0.2], "RPBE": [0.87, 1.62, -4.3, -1.2, 0.9], "bonds_at_the_saddle": "C–O 1.70 Å", "log10_prefactor": 13.0}, {"step": "CCO* → CO* + C*", "times": "3", "rev-vdW-DF2": [0.58, 0.72, 5.8, 7.1, 8.0], "r²SCAN+rVV10": [0.63, 0.75, 5.5, 6.9, 7.8], "optB88-vdW": [0.54, 0.69, 6.2, 7.4, 8.3], "RPBE": [0.52, 0.65, 6.6, 7.7, 8.6], "bonds_at_the_saddle": "C–C 2.15 Å", "log10_prefactor": 13.5}, {"step": "C* + O* → CO*", "times": "3", "values": "as above"}, {"step": "CO* → CO(g)", "times": "14", "values": "as above"}, {"step": "2 H* → H2*", "times": "8", "values": "as above"}, {"step": "H2* → H2(g)", "times": "8", "values": "as above"}]}]}, "competing_reactions": {"fastest_steps_of_each_reactant_and_ligand": {"Mo(CH2CHCH2)Cp(CO)2*": [{"step": "Mo(CH2CHCH2)Cp(CO)2* → Mo(CH2CHCH2)Cp(CO)* + CO*", "values": "as above"}, {"step": "Mo(CH2CHCH2)Cp(CO)2* → Mo(cyclo[CCHCHCHCH])(CH2CHCH2)(CO)2* + H*", "rev-vdW-DF2": [0.0, 0.69, 6.6, 7.6, 8.3], "r²SCAN+rVV10": [-0.04, 0.74, 6.1, 7.2, 7.9], "optB88-vdW": [-0.01, 0.78, 5.7, 6.8, 7.6], "RPBE": [-0.02, 0.9, 4.4, 5.8, 6.7], "bonds_at_the_saddle": "C–H 1.53 Å", "log10_prefactor": 13.6}, {"step": "Mo(CH2CHCH2)Cp(CO)2* → Mo(CH2CCH2)Cp(CO)2* + H*", "rev-vdW-DF2": [-0.39, 0.96, 3.5, 5.1, 6.2], "r²SCAN+rVV10": [-0.39, 1.1, 2.0, 3.9, 5.2], "optB88-vdW": [-0.41, 0.97, 3.4, 5.0, 6.2], "RPBE": [-0.33, 1.09, 2.2, 4.0, 5.3], "bonds_at_the_saddle": "C–H 1.63 Å", "log10_prefactor": 13.5}, {"step": "Mo(CH2CHCH2)Cp(CO)2* → Mo(CH2CHCH2)Cp(CO)2(g)", "rev-vdW-DF2": [4.98, 4.98, -34.2, -24.8, -18.2], "r²SCAN+rVV10": [5.6, 5.6, -40.8, -30.3, -22.9], "optB88-vdW": [4.72, 4.72, -31.5, -22.6, -16.3], "RPBE": [2.25, 2.25, -5.2, -0.8, 2.2], "log10_prefactor": 19.0}], "HCOOH*": [{"step": "HCOOH* → HCO* + OH*", "values": "as above"}, {"step": "HCOOH* → COOH* + H*", "rev-vdW-DF2": [-0.33, 0.38, 9.8, 10.3, 10.7], "r²SCAN+rVV10": [-0.42, 0.37, 9.9, 10.4, 10.7], "optB88-vdW": [-0.3, 0.45, 9.0, 9.7, 10.2], "RPBE": [-0.36, 0.4, 9.5, 10.1, 10.5], "bonds_at_the_saddle": "C–H 1.31 Å", "log10_prefactor": 13.6}, {"step": "HCOOH* → HCOO* + H*", "rev-vdW-DF2": [-1.06, 0.5, 9.0, 9.6, 10.1], "r²SCAN+rVV10": [-1.19, 0.52, 8.8, 9.5, 9.9], "optB88-vdW": [-1.1, 0.6, 7.9, 8.8, 9.4], "RPBE": [-1.08, 0.61, 7.8, 8.7, 9.3], "bonds_at_the_saddle": "O–H 1.30 Å", "log10_prefactor": 14.0}, {"step": "HCOOH* → HCOOH(g)", "rev-vdW-DF2": [1.72, 1.72, -1.0, 2.1, 4.3], "r²SCAN+rVV10": [1.97, 1.97, -3.7, -0.1, 2.4], "optB88-vdW": [1.77, 1.77, -1.5, 1.7, 3.9], "RPBE": [0.9, 0.9, 7.7, 9.3, 10.4], "log10_prefactor": 17.3}], "CH2CHCH2*": [{"step": "CH2CHCH2* → CH2CCH2* + H*", "values": "as above"}], "(Cp)*": [{"step": "(Cp)* → cyclo[CCHCHCHCH]* + H*", "rev-vdW-DF2": [-0.03, 0.94, 4.0, 5.5, 6.6], "r²SCAN+rVV10": [-0.14, 0.99, 3.5, 5.1, 6.2], "optB88-vdW": [0.03, 1.03, 3.1, 4.8, 5.9], "RPBE": [0.1, 1.05, 2.9, 4.6, 5.8], "bonds_at_the_saddle": "C–H 1.58 Å", "log10_prefactor": 13.8}], "CO*": [{"step": "CO* → C* + O*", "rev-vdW-DF2": [-0.9, 0.64, 6.4, 7.5, 8.3], "r²SCAN+rVV10": [-0.99, 0.66, 6.3, 7.4, 8.2], "optB88-vdW": [-0.9, 0.64, 6.4, 7.5, 8.3], "RPBE": [-0.62, 0.81, 4.6, 6.0, 7.0], "bonds_at_the_saddle": "C–O 1.76 Å", "log10_prefactor": 13.2}, {"step": "CO* → CO(g)", "values": "as above"}]}, "the_precursor_alone": {"about": "One dose and purge of the precursor on the clean face at 400 °C, in rev-vdW-DF2's simulation.", "gases_given_off_less_taken_up_per_nm2": {"H2(g)": 6.5, "CO(g)": 2.2, "Mo(CH2CHCH2)Cp(CO)2(g)": -1.4, "CH3CHCH2(g)": 0.078, "CH2CCH2(g)": 0.071}, "left_on_each_nm2": {"C2*": 5.6, "Mo*": 0.97, "O*": 0.55}, "one_of_its_routes": "Mo(CH2CHCH2)Cp(CO)2(g) → Mo(s) + 2 CO(g) + 5 H2(g) + 4 C2*", "steps": [{"step": "Mo(CH2CHCH2)Cp(CO)2(g) → Mo(CH2CHCH2)Cp(CO)2*", "values": "as above"}, {"step": "Mo(CH2CHCH2)Cp(CO)2* → Mo(CH2CHCH2)Cp(CO)* + CO*", "values": "as above"}, {"step": "Mo(CH2CHCH2)Cp(CO)* → Mo(CH2CHCH2)(Cp)* + CO*", "values": "as above"}, {"step": "Mo(CH2CHCH2)(Cp)* → Mo(Cp)* + CH2CHCH2*", "values": "as above"}, {"step": "Mo(Cp)* → Mo(cyclo[CCHCHCHCH])* + H*", "values": "as above"}, {"step": "Mo(cyclo[CCHCHCHCH])* → Mo* + cyclo[CCHCHCHCH]*", "values": "as above"}, {"step": "cyclo[CCHCHCHCH]* → cyclo[CCCHCHCH]* + H*", "values": "as above"}, {"step": "cyclo[CCCHCHCH]* → CHCHCHCC*", "values": "as above"}, {"step": "CHCHCHCC* → CCHCHCC* + H*", "values": "as above"}, {"step": "CCHCHCC* → CHCC* + CHC*", "rev-vdW-DF2": [-0.33, 1.19, 2.0, 4.1, 5.5], "r²SCAN+rVV10": [-0.54, 1.13, 2.6, 4.6, 6.0], "optB88-vdW": [-0.25, 1.29, 0.9, 3.1, 4.7], "RPBE": [-0.26, 1.32, 0.6, 2.9, 4.5], "bonds_at_the_saddle": "C–C 1.85 Å", "log10_prefactor": 14.5}, {"step": "CH2CHCH2* → CH2CCH2* + H*", "values": "as above"}, {"step": "CH2CCH2* → CH2CCH* + H*", "values": "as above"}, {"step": "CH2CCH* → CH2CC* + H*", "values": "as above"}, {"step": "CH2CC* → CHCC* + H*", "values": "as above"}, {"step": "CHCC* → CCC* + H*", "times": "2", "values": "as above"}, {"step": "CCC* → C2* + C*", "times": "2", "values": "as above"}, {"step": "CHC* → C2* + H*", "values": "as above"}, {"step": "CO* → CO(g)", "times": "2", "values": "as above"}, {"step": "2 C* → C2*", "rev-vdW-DF2": [-0.78, 1.27, -0.8, 1.6, 3.3], "r²SCAN+rVV10": [-0.82, 1.28, -0.8, 1.6, 3.2], "optB88-vdW": [-0.76, 1.18, 0.2, 2.4, 4.0], "RPBE": [-0.76, 1.16, 0.5, 2.6, 4.2], "bonds_at_the_saddle": "C–C 3.21 Å", "log10_prefactor": 12.8}, {"step": "2 H* → H2*", "times": "5", "values": "as above"}, {"step": "H2* → H2(g)", "times": "5", "values": "as above"}, {"step": "Mo* → Mo(s)", "values": "as above"}]}, "by_thermodynamics": {"about": "Each reactant's most favourable overall reaction by itself or with the film, whatever its rate, among the calculated solids and this network's gases, by rev-vdW-DF2's free energy at 300 °C.", "Mo(CH2CHCH2)Cp(CO)2": {"reaction": "20 Mo(s) + Mo(CH2CHCH2)Cp(CO)2(g) → 10 Mo2C(s) + MoO2(s) + 5 H2(g)", "electronic energy, and free energy at 200, 300 and 400 °C with each gas at 1 bar, in eV": {"rev-vdW-DF2": [-9.21, -12.23, -12.58, -12.96], "r²SCAN+rVV10": [-8.45, -11.48, -11.83, -12.21], "optB88-vdW": [-8.87, -11.89, -12.24, -12.62], "RPBE": [-5.31, -8.34, -8.69, -9.06]}, "agreement": "The functionals agree on the sign at 300 °C, where they differ by up to 3.89 eV, or 34% of its mean size."}, "HCOOH": {"reaction": "3 Mo(s) + HCOOH(g) → Mo2C(s) + MoO2(s) + H2(g)", "electronic energy, and free energy at 200, 300 and 400 °C with each gas at 1 bar, in eV": {"rev-vdW-DF2": [-2.92, -2.76, -2.68, -2.61], "r²SCAN+rVV10": [-3.05, -2.89, -2.81, -2.74], "optB88-vdW": [-3.18, -3.03, -2.95, -2.87], "RPBE": [-1.71, -1.56, -1.48, -1.4]}, "agreement": "The functionals agree on the sign at 300 °C, where they differ by up to 1.47 eV, or 59% of its mean size."}}, "decomposition_in_the_gas": {"method": "Single points in Gaussian bases in our DFT code, on PBE0-D3(BJ) structures, for the single steps that a search with the learned potential OrbMol-v2 found likeliest. Saddles have transition-state theory's rates, and bonds that break without one a ceiling, from rejoining at every collision. The rates are for 10 Pa of the vapour in 100 Pa of N2, and are forward ones alone, so less is lost where the products rejoin. Surfaces, chains and routes of several steps aren't counted, and can be far faster. Against 5 measured rates of silanes' and aluminium alkyls' eliminations at high pressure, the rates were off by a mean factor of 18.1 in ωB97M-V, 19.8 in PBE0-D3(BJ) and 86.0 in r²SCAN-D4. As free-energy barriers, in ωB97M-V, 8 differences between them of over 0.2 eV (0.68 on average) were 29% off, and 100% had the right sign. So ωB97M-V missed our pass mark (tenfold, with differences under 50% off and 85% right in sign). No transition metal's rate was checked, nor the slowing at low pressure. These rates aren't in the simulation.", "Mo(CH2CHCH2)Cp(CO)2": {"fastest_at_400_°C": "Mo(CH2CHCH2)Cp(CO)2 → Mo(CH2CHCH2)Cp(CO) + CO", "log10 of a ceiling on the calculated channels' forward rate per second at 200, 300 and 400 °C": {"ωB97M-V": [-2.1, 1.5, 4.0], "PBE0-D3(BJ)": [-6.0, -1.7, 1.3], "r²SCAN-D4": [-6.8, -2.4, 0.7], "ωB97M(2)": [-4.1, -0.2, 2.6], "CCSD(T)": [-3.4, 0.4, 3.1]}}, "HCOOH": {"fastest_at_400_°C": "HCOOH → H2O + CO", "log10 of the calculated channels' forward rate per second at 200, 300 and 400 °C": {"ωB97M-V": [-18.4, -13.1, -9.4], "PBE0-D3(BJ)": [-18.0, -12.8, -9.1], "r²SCAN-D4": [-16.7, -11.7, -8.2], "ωB97M(2)": [-18.3, -13.0, -9.3], "CCSD(T)": [-18.4, -13.1, -9.3]}}}}, "simulated_growth": {"about": "Simulated every 25 °C. Growth is the metal's atoms a nm² in the last cycle, and counts from 0.15. It's unlimited, as in chemical vapour deposition, if it's over 30 or if a dose of the precursor by itself still deposits over a quarter as much after 200 to 1,900 s of it, on the shared steps, which lack any traps or routes that this cycle's add. That deposit may then still be changing, by tenfold or more. What one reactant deposits otherwise is named at about that share, and etching is a net loss of the metal. Such rates assume an endless supply of gas. Self-limited growth needn't be saturated, since the cycle may clear the residues that stop a reactant by itself. A window is where growth is self-limited, the metal's share of the deposit is within 9 at.% of the film's, the precursor doesn't go on depositing with its residues, and no foreign solid is named. One is named only if it's favoured at the end of every dose (in unlimited growth, of the precursor's), among the elements and the incomplete set of compounds, nearly all binary, that were calculated. The face also has to hold over one atom a nm² of each of its foreign elements, even if only in whole ligands, so a solid may be favoured within a window too. Of several, the one that gains most for each of its atoms is named, though another may be more stable. Where the cycles swing, and no solid passes that test in all of them, one that passes it in over half of them is named. All four functionals put every checked deposition from a halide, a carbonyl or RuO4 too far uphill, by about half of its enthalpy's mean size, so a lack of growth, or etching, may be false even where they agree.", "doubt": "As the precursor lands, a ligand already lets go of much of its hold on the metal, so its binding includes that, and its first barriers aren't those of the whole molecule. Whether a search finds such a form is partly chance, and can make similar precursors' binding differ by over 2 eV. The precursor's carbon has no sink in the model's main runs, so any that stays shuts the face, and limits the growth by assumption. A lack of deposition by the precursor alone, or a window's upper end, is therefore no sign that it's stable. In the other limit, if its carbon can also become graphite with no barrier, which may be too easy, the precursor alone first goes on depositing at 150 °C in rev-vdW-DF2. Only bare C atoms and chains become graphite, so any other fragments can jam the face, and delay that by over 100 K. At 175 to 200 °C in rev-vdW-DF2; 200 to 275 °C in r²SCAN+rVV10; 175 °C in optB88-vdW the cycles don't settle, but swing, and their mean is given. Such swings need the model's uniform layer, and may not be real. Near or below the simulated amounts of O*, DFT's layers rebuild the face or react, so their saturation is unsure, and a real face may go on reacting.", "rev-vdW-DF2": {"outcomes": {"50 to 100 °C": "no growth of Mo, with solid MoO2 favoured", "125 °C": "no growth of Mo, with solid C favoured", "150 to 175 °C": "no growth of Mo, with solid MoO2 favoured", "200 to 450 °C": "self-limited growth, with solid MoC favoured", "475 to 525 °C": "self-limited growth, with solid Mo2C favoured", "550 to 650 °C": "self-limited growth"}, "°C": [100, 150, 200, 250, 300, 350, 400], "Mo in a cycle": [0, 0, 0.39, 0.58, 0.18, 0.25, 0.35], "Mo from the precursor alone, with no sink for its carbon": [0.0064, 0, 0, 0, 0, 0, 0], "Mo from the precursor alone, if its residues can form solids, and its carbon graphite, with no barrier": [0.0073, 1.1, 3.2, 32, 110, 85, 86], "where_the_layer_swings_from_cycle_to_cycle_so_that_the_last_ones'_mean_is_given": "150 to 200 °C", "C left in broken ligands by its first dose": [6.3, 13, 12, 10, 11, 11, 11], "at_175_°C_where_the_cycles_give_no_growth": {"left_on_each_nm2": {"O*": 15, "CCO*": 3.9, "C2*": 1.3, "CO2*": 0.33}}}, "r²SCAN+rVV10": {"outcomes": {"50 to 125 °C": "no growth of Mo, with solid MoO2 favoured", "150 °C": "no growth of Mo, with solid C favoured", "175 to 200 °C": "no growth of Mo, with solid MoO2 favoured", "225 °C": "self-limited growth, with solid MoO2 favoured", "250 to 325 °C": "self-limited growth, with solid MoC favoured", "350 °C": "no growth of Mo, with solid MoC favoured", "375 to 475 °C": "self-limited growth, with solid MoC favoured", "500 to 525 °C": "self-limited growth, with solid Mo2C favoured", "550 to 650 °C": "self-limited growth"}, "°C": [100, 150, 200, 250, 300, 350, 400], "Mo in a cycle": [0, 0, 0.12, 0.54, 0.55, 0.13, 0.21], "Mo from the precursor alone, with no sink for its carbon": [0.013, 0, 0, 0, 0, 0, 0], "Mo from the precursor alone, if its residues can form solids, and its carbon graphite, with no barrier": [0.01, 0.57, 5.6, 110, 1300, 8200, 28000], "where_the_layer_swings_from_cycle_to_cycle_so_that_the_last_ones'_mean_is_given": "200 to 275 °C", "C left in broken ligands by its first dose": [6.5, 11, 13, 12, 11, 11, 10], "at_200_°C_where_the_cycles_give_no_growth": {"left_on_each_nm2": {"O*": 22, "CCO*": 4.5, "C2*": 0.81, "H*": 0.71}}}, "optB88-vdW": {"outcomes": {"50 to 150 °C": "no growth of Mo, with solid MoO2 favoured", "175 °C": "self-limited growth, with solid MoO2 favoured", "200 °C": "self-limited growth, with solid C favoured", "225 to 425 °C": "self-limited growth, with solid MoC favoured", "450 to 575 °C": "self-limited growth, with solid Mo2C favoured", "600 to 650 °C": "self-limited growth"}, "°C": [100, 150, 200, 250, 300, 350, 400], "Mo in a cycle": [0, 0.11, 1.6, 1.7, 0.84, 0.74, 0.69], "Mo from the precursor alone, with no sink for its carbon": [0.0066, 0, 0, 0, 0, 0, 0], "Mo from the precursor alone, if its residues can form solids, and its carbon graphite, with no barrier": [0.0067, 0.17, 1.1, 1.6, 0.47, 0.96, 11], "where_the_layer_swings_from_cycle_to_cycle_so_that_the_last_ones'_mean_is_given": "175 °C", "C left in broken ligands by its first dose": [7.1, 12, 12, 11, 10, 10, 10], "at_150_°C_where_the_cycles_give_no_growth": {"left_on_each_nm2": {"O*": 22, "CCO*": 4.3, "C*": 0.83, "C2*": 0.8}, "most_limiting_step": "C* + O* → CO*, in the dose and purge of Mo(CH2CHCH2)Cp(CO)2. Its barrier on the bare face is 1.55 eV. Made ten times faster both ways, it raises the growth a few cycles later from 0.11 to 0.25, the most of 35 tried that pile up no residue. Over the last 20 of 200 more cycles the mean growth is 0.25 with that haste, and 0.11 without."}}, "RPBE": {"outcomes": {"50 to 175 °C": "no growth of Mo, with solid C favoured", "200 to 375 °C": "self-limited growth, with solid Mo2C favoured", "400 to 650 °C": "self-limited growth"}, "°C": [100, 150, 200, 250, 300, 350, 400], "Mo in a cycle": [0, 0, 0.16, 0.25, 0.41, 1.0, 1.8], "Mo from the precursor alone, with no sink for its carbon": [0, 0, 0, 0, 0, 0, 0], "Mo from the precursor alone, if its residues can form solids, and its carbon graphite, with no barrier": [0, 0, 0, 0, 0, 0.0068, 0.008], "C left in broken ligands by its first dose": [10, 9.3, 9.8, 9.0, 8.9, 9.6, 9.8], "at_175_°C_where_the_cycles_give_no_growth": {"left_on_each_nm2": {"O*": 7.1, "C2*": 5.9, "Mo*": 0.44}}}, "rev-vdW-DF2, if every adsorbate crowds every other": {"50 to 175 °C": "no growth of Mo, with solid C favoured", "200 to 650 °C": "no growth of Mo, with solid MoO2 favoured"}}, "one_simulated_cycle": {"about": "Cycle 10 of rev-vdW-DF2's simulation at 300 °C, on each nm². Only the largest amounts are given.", "doses": [{"dose": "Mo(CH2CHCH2)Cp(CO)2", "gases_given_off_less_taken_up": {"CO(g)": 0.89, "H2(g)": 0.83, "CO2(g)": 0.2, "Mo(CH2CHCH2)Cp(CO)2(g)": -0.18, "CH3CHCH2(g)": 0.018, "CH2CCH2(g)": 0.0069}, "left_after_its_purge": {"O*": 11, "C2*": 5.8, "Mo*": 0.52}}, {"dose": "HCOOH", "gases_given_off_less_taken_up": {"HCOOH(g)": -1500000, "H2(g)": 1500000, "CO2(g)": 1500000, "CO(g)": 14000, "H2O(g)": 14000}, "left_after_its_purge": {"O*": 12, "C2*": 5.3, "Mo*": 0.52, "C*": 0.21, "CO2*": 0.18}}]}, "simulated_window_up_to_400_°C": {"rev-vdW-DF2": "none", "r²SCAN+rVV10": "none", "optB88-vdW": "none", "RPBE": "400 °C", "agreement": "The functionals disagree on whether there is one.", "rev-vdW-DF2, if every adsorbate crowds every other": "none", "what the precursor's own deposition leaves of each window if its carbon can also become graphite with no barrier": {"RPBE": "400 °C"}, "self-limited growth, without the window's other conditions": {"rev-vdW-DF2": "200 to 400 °C", "r²SCAN+rVV10": "225 to 325 and 375 to 400 °C", "optB88-vdW": "175 to 400 °C", "RPBE": "200 to 400 °C"}}}